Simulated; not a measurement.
{"series": "Al(CH3CH(CH2)CH3)3I* → Al(CH3CH(CH2)CH3)3* + I* (CH3CH(CH2)CH3 is isobutyl, C4H9), on the clean faces of conductors", "what_changes": "the face", "about": "These values are gathered from the members' own records, and the series may have further members that aren't given here. A pair of members is compared in the methods that have both. The methods disagree on it if two put it in opposite orders, each by more than any stated margin, and it's otherwise too close to tell if one is within that margin. Signs are counted likewise. A percentage is null where the mean size is within the margin. Agreement between methods doesn't show that they're right.", "quantities": [{"quantity": "the reaction's energy, in eV", "methods_and_checks": ["Plane-wave PAW DFT. rev-vdW-DF2 made the structures and vibrations, from starts that learned potentials proposed, and r²SCAN+rVV10, optB88-vdW and RPBE are single points on those structures. optB88-vdW is close kin to rev-vdW-DF2, so their agreement shows little, and RPBE has no dispersion, so it binds large fragments too weakly. A star marks what is adsorbed. Each fragment is alone in its cell on a clean face, where a film that grows is crowded and rough. Energies are electronic, with no zero-point energy unless they say so. Against 9 binding energies of H, O and small molecules on Ru, Rh and Ir, derived from measurements, the mean absolute error was 0.33 eV (29% of the mean size) in rev-vdW-DF2, 0.49 (43%) in r²SCAN+rVV10, 0.33 (29%) in optB88-vdW and 0.29 (25%) in RPBE. In rev-vdW-DF2, all of them were too strong. RPBE's error is mostly that of NH₃ and two alkanes, which it binds too weakly or not at all. In rev-vdW-DF2, 7 differences between them of over 0.2 eV (0.61 on average) were 25% off, and 100% had the right sign. So rev-vdW-DF2 missed our pass mark (0.2 eV and 25%, with differences under 50% off and 85% right in sign). Trends between faces are barely tested. No measured case had a halogen, a precursor or a large ligand, or was on Mo or a compound. In all 26 whole reactions that were checked against tabulated enthalpies (of metal halides, carbonyls and RuO₄), all four methods put the way from the gaseous precursor to the film too far uphill, by a mean 1.6 to 1.9 eV a molecule (47% to 57% of the mean size). Their spread doesn't show this error, and how it's shared among the steps is unknown."], "members": [{"member": "Al₃Sc(111)", "rev-vdW-DF2": -0.41, "r²SCAN+rVV10": -0.44, "optB88-vdW": -0.33, "RPBE": -0.17}, {"member": "Al₃Ta(110)", "rev-vdW-DF2": -0.07, "r²SCAN+rVV10": -0.14, "optB88-vdW": 0.05, "RPBE": 0.19}, {"member": "Al₃Ti(110)", "rev-vdW-DF2": -0.12, "r²SCAN+rVV10": -0.19, "optB88-vdW": -0.02, "RPBE": 0.19}, {"member": "γ-TiAl(110)", "rev-vdW-DF2": 0.02, "r²SCAN+rVV10": -0.1, "optB88-vdW": 0.14, "RPBE": 0.31}, {"member": "η₂-CuAl(001)", "note": "Al(CH3CH(CH2)CH3)3* has a pose 0.20 eV lower in rev-vdW-DF2 that counts as broken, though its Al–C distance is only 2.77 Å, so its energy depends on where a bond is taken to end.", "rev-vdW-DF2": -0.34, "r²SCAN+rVV10": -0.33, "optB88-vdW": -0.31, "RPBE": -0.14}, {"member": "θ-CuAl₂(001)", "rev-vdW-DF2": -0.05, "r²SCAN+rVV10": -0.26, "optB88-vdW": 0.04, "RPBE": 0.03}, {"member": "θ-CuAl₂(101)", "note": "Al(CH3CH(CH2)CH3)3* is taken as it lands from the gas, with no full bond from its Al to the slab. A form with one may be much lower, and may be the one in which it lands on another face.", "rev-vdW-DF2": -0.27, "r²SCAN+rVV10": -0.28, "optB88-vdW": -0.23, "RPBE": -0.11}], "agreement": {"margin": 0.05, "all methods but RPBE": {"on_each_member's_sign": {"agree": 3, "disagree": 1, "too_close_to_tell": 3}, "on_each_pair's_order": {"agree": 14, "disagree": 1, "too_close_to_tell": 6}}, "all methods": {"on_each_member's_sign": {"agree": 3, "disagree": 3, "too_close_to_tell": 1}, "on_each_pair's_order": {"agree": 14, "disagree": 1, "too_close_to_tell": 6}}, "r²SCAN+rVV10 against rev-vdW-DF2": {"on_each_member's_sign": {"agree": 5, "disagree": 0, "too_close_to_tell": 2}, "on_each_pair's_order": {"agree": 15, "disagree": 1, "too_close_to_tell": 5}, "mean_difference": -0.0714, "mean_absolute_difference_as_percent_of_the_mean_size": 40.6, "mean_absolute_difference_in_changes_between_members_as_percent_of_their_mean_size": 44.4}, "optB88-vdW against rev-vdW-DF2": {"on_each_member's_sign": {"agree": 3, "disagree": 0, "too_close_to_tell": 4}, "on_each_pair's_order": {"agree": 18, "disagree": 0, "too_close_to_tell": 3}, "mean_difference": 0.0829, "mean_absolute_difference_as_percent_of_the_mean_size": 45.3, "mean_absolute_difference_in_changes_between_members_as_percent_of_their_mean_size": 21.7}, "RPBE against rev-vdW-DF2": {"on_each_member's_sign": {"agree": 3, "disagree": 2, "too_close_to_tell": 2}, "on_each_pair's_order": {"agree": 16, "disagree": 1, "too_close_to_tell": 4}, "mean_difference": 0.22, "mean_absolute_difference_as_percent_of_the_mean_size": 120.3, "mean_absolute_difference_in_changes_between_members_as_percent_of_their_mean_size": 48.8}}}, {"quantity": "the barrier, as the rise from the reactants to the highest of them, the top and the products, in eV", "methods_and_checks": ["Plane-wave PAW DFT. rev-vdW-DF2 made the structures and vibrations, from starts that learned potentials proposed, and r²SCAN+rVV10, optB88-vdW and RPBE are single points on those structures. optB88-vdW is close kin to rev-vdW-DF2, so their agreement shows little, and RPBE has no dispersion, so it binds large fragments too weakly. A star marks what is adsorbed. Each fragment is alone in its cell on a clean face, where a film that grows is crowded and rough. Energies are electronic, with no zero-point energy unless they say so. Against 15 barriers of small molecules on Ru, Rh, Ir and NiAl, derived from measurements (three are those of functionals that match molecular beams, one of them RPBE), the mean absolute error was 0.41 eV (46% of the mean size) in rev-vdW-DF2, 0.50 (55%) in r²SCAN+rVV10, 0.35 (39%) in optB88-vdW and 0.16 (18%) in RPBE. On average rev-vdW-DF2 put the 7 from the gas 0.56 eV (77%) too low, the 5 splittings on the surface 0.29 eV (31%) too low and the 3 recombinations 0.28 eV (22%) too high. In rev-vdW-DF2, 29 differences between them of over 0.2 eV (0.87 on average) were 58% off, and 86% had the right sign. So rev-vdW-DF2 missed our pass mark (0.2 eV and 25%, with differences under 50% off and 85% right in sign). RPBE met it. Trends between faces are barely tested. No measured case had a halogen, a precursor or a large ligand, or was on Mo or a silicide. In all 26 whole reactions that were checked against tabulated enthalpies (of metal halides, carbonyls and RuO₄), all four methods put the way from the gaseous precursor to the film too far uphill, by a mean 1.6 to 1.9 eV a molecule (47% to 57% of the mean size). Their spread doesn't show this error, and how it's shared among the steps is unknown."], "members": [{"member": "Al₃Sc(111)", "rev-vdW-DF2": 0.18, "r²SCAN+rVV10": 0.21, "optB88-vdW": 0.19, "RPBE": 0.06}, {"member": "Al₃Ta(110)", "note": "On the lowest proposed path DFT couldn't converge this step's saddle, so the barrier is only an estimate, which may be too high or too low.", "rev-vdW-DF2": 0.4, "r²SCAN+rVV10": 0.43, "optB88-vdW": 0.38, "RPBE": 0.19}, {"member": "Al₃Ti(110)", "note": "In DFT a rough band between a minimum of the reactants and one of the products showed no saddle above both, so the top is the highest minimum on it.", "rev-vdW-DF2": 0.24, "r²SCAN+rVV10": 0.25, "optB88-vdW": 0.21, "RPBE": 0.19}, {"member": "D0₂₃-ZrAl₃(110)", "r²SCAN+rVV10": 0.63, "optB88-vdW": 0.53, "RPBE": 0.71}, {"member": "γ-TiAl(110)", "rev-vdW-DF2": 0.25, "r²SCAN+rVV10": 0.33, "optB88-vdW": 0.21, "RPBE": 0.31}, {"member": "η₂-CuAl(001)", "note": "Al(CH3CH(CH2)CH3)3* has a pose 0.20 eV lower in rev-vdW-DF2 that counts as broken, though its Al–C distance is only 2.77 Å, so its energy depends on where a bond is taken to end.", "rev-vdW-DF2": 0.24, "r²SCAN+rVV10": 0.35, "optB88-vdW": 0.18, "RPBE": 0.28}, {"member": "θ-CuAl₂(001)", "rev-vdW-DF2": 0.44, "r²SCAN+rVV10": 0.5, "optB88-vdW": 0.42, "RPBE": 0.47}, {"member": "θ-CuAl₂(101)", "note": "In DFT a rough band between a minimum of the reactants and one of the products showed no saddle above both, so the top is the highest minimum on it. Al(CH3CH(CH2)CH3)3* is taken as it lands from the gas, with no full bond from its Al to the slab. A form with one may be much lower, and may be the one in which it lands on another face.", "rev-vdW-DF2": 0.13, "r²SCAN+rVV10": 0.16, "optB88-vdW": 0.12, "RPBE": 0.0}]}]}